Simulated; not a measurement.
{"formula": "CsTiCl5", "space_group": "Imm2", "property": "spin–orbit splittings at the band edges", "method": {"name": "r²SCAN with spin–orbit coupling", "program": "dft", "known_error": "In our tests on 11 semiconductors with no atom heavier than tellurium, r²SCAN's split-off energies were typically 5% under the measured ones (in Carrier and Wei, arXiv:cond-mat/0403409), while its gaps are usually too narrow, and its spin splittings have had only one test against measurement (Sakano et al., arXiv:1205.3005)."}, "notes": ["The bands, and so the gap, were made self-consistent with spin–orbit coupling, with no atom moved.", "Coordinates of k are in the reciprocal axes of the conventional cell.", "The remaining notes are on the crystal's structure and ground state.", "The gap of a halide in r²SCAN+rVV10 is typically 25 to 35% too narrow, by our tests."], "values": {"r²SCAN_gap_without_the_coupling_eV": 2.82, "r²SCAN_gap_with_the_coupling_eV": 2.81, "valence_top_at": "Γ", "conduction_bottom_at": "zone-boundary point k = (0.5, 0.5, 0.5)", "valence_spin_splitting_meV": 0, "valence_spin_splitting_coefficient_α_eV_Å": "under 0.05", "conduction_spin_splitting_meV": 2}, "structure": {"cell": {"a": 7.92, "b": 10.309, "c": 6.309}, "sites": [["Cs", "2a", 0, 0, 0], ["Ti", "2b", 0, 0.5, -0.0098], ["Cl", "2b", 0, 0.5, 0.3445], ["Cl", "4c", 0.2077, 0, 0.4939], ["Cl", "4d", 0, 0.3129, 0.8075]], "relaxed_in": "r²SCAN+rVV10", "starting_structure": "a calculated one from the Alexandria database"}, "ground_state": {"method": "r²SCAN+rVV10", "program": "dft", "energy_above_hull_meV_per_atom": 103, "magnetic_order": "none"}, "notes_on_the_results": {"notes": ["Without the coupling, neither edge is a threefold level that lies clear of the other bands, so no split-off energy is given.", "Spins at the valence edge: the band's two branches lie within 1 meV of each other. Near Γ they have no splitting that is linear in k, or one with a coefficient under 0.05 eV Å. The fit gives about 0.012, which is too small to be resolved here.", "Spins at the conduction edge: the band's two branches lie 1.6 meV apart. The edge is a valley away from the k-points at which time reversal makes them meet, so it has no linear coefficient."]}, "run_times": {"this_property": ["r²SCAN single point, 2 runs (7 atoms): 7 s (144 k-points) and 15 s (45 k-points) on 4 vCPUs (Intel Xeon).", "r²SCAN single point with band energies, 2 runs (7 atoms, 45 k-points): 9 s (bands at 32 k-points) and 11 s (bands at 66 k-points) on 4 vCPUs (Intel Xeon).", "r²SCAN+SOC single point with band energies (7 atoms, 45 k-points, with a search for the band edges over many further k-points): 45 s on 16 vCPUs (Intel Xeon).", "Together these used 15 vCPU-minutes."]}}